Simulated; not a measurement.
{"formula": "Ag3AuF6", "space_group": "P2_1/c", "property": "orbital make-up of the electronic states", "method": {"name": "r²SCAN, with Löwdin's projections of the states", "program": "our DFT code", "known_error": "In our tests on 61 crystals, our DFT code and VASP agreed within 0.05 eV on a centre and 1 point on a share nine times in ten, but another choice of orbitals often changes a share by 10 to 60% of itself, and typically moves a centre by 0.1 eV, or by 0.3 for an early metal's d and 0.7 for a metal's p."}, "notes": ["Our DFT code projects the states on free atoms' orbitals, made orthogonal by Löwdin's method, and our own script averages over energy, so counts and shares are approximate.", "A shell's centre is the mean energy of the middle 80% of its filled states, over all its element's atoms, and its marks are the means around their 10% and 90% points. Its count includes its share of the bonds, so a formally empty shell has one too.", "What a shell has below the lowest energy that is counted, as in the 2s bands of N, O and F, is left out, so its count can be short.", "Energies are from the valence-band top, and states are counted down to −12 eV. A shell may have gaps between its marks, so its centre is a mean and needn't be a level. Weight in a distant band can pull a mark far out, and the centre too.", "The shares of the highest filled and the lowest empty state are means over any states that are degenerate with them. Those within 0.3 eV can differ, since a flatter band nearby can outweigh that state.", "The rest of the states lies in shells that aren't named, such as most elements' outer s, or in no orbital, as between the atoms. Most metals' empty p shells aren't projected on, so their neighbours' counts and shares take in part of that weight.", "These states are calculated without spin–orbit coupling, which would split Au 5d.", "The remaining notes are on the crystal's structure and ground state.", "r²SCAN puts Cu's and Ag's filled d levels too high, so such a compound's gap is typically 1 to 2 eV too narrow, and can close."], "structure": {"cell": {"a": 6.427, "b": 6.038, "c": 8.489, "beta": 114.68}, "sites": [["Ag", "2a", 0, 0, 0], ["Ag", "4e", 0.1921, 0.0727, 0.7272], ["Au", "2d", 0.5, 0, 0.5], ["F", "4e", 0.0834, 0.1893, 0.4147], ["F", "4e", 0.3019, 0.7381, 0.4359], ["F", "4e", 0.4097, 0.0756, 0.2557]], "relaxed_in": "r²SCAN", "starting_structure": "a calculated one from the Alexandria database"}, "values": {"filled_shells": {"Ag 4d": {"electrons_per_atom": 9.9, "centre_eV": -1.37, "lower_mark_eV": -3.2, "upper_mark_eV": -0.5}, "Au 5d": {"electrons_per_atom": 8.7, "centre_eV": -4.14, "lower_mark_eV": -7.2, "upper_mark_eV": -1.9}, "F 2p": {"electrons_per_atom": 5.6, "centre_eV": -4.27, "lower_mark_eV": -6.4, "upper_mark_eV": -1.6}}, "shares_within_0.3_eV_of_the_valence_band_top_percent": {"Ag 4d": 67, "F 2p": 25, "Au 5d": 2, "the rest": 6}, "shares_within_0.3_eV_of_the_conduction_band_bottom_percent": {"Au 5d": 46, "F 2p": 43, "Ag 4d": 6, "the rest": 5}, "shares_of_the_highest_filled_state_percent": {"Ag 4d": 65, "F 2p": 27, "Au 5d": 1, "the rest": 6}, "shares_of_the_lowest_empty_state_percent": {"Au 5d": 50, "F 2p": 41, "Ag 4d": 2, "the rest": 7}}, "ground_state": {"method": "r²SCAN", "program": "our DFT code", "energy_above_hull_meV_per_atom": 49, "magnetic_order": "none"}, "run_times": {"this_property": ["Our DFT code, r²SCAN single point with density of states (20 atoms, 100 k-points, 648-point k-mesh for the density of states): 36 s on 16 vCPUs (AMD EPYC)."]}}